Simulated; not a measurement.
{"formula": "AgAlSeS", "space_group": "Cc", "property": "Seebeck coefficient against doping and temperature", "of": {"carriers": "holes"}, "method": {"name": "Boltzmann equation at a constant relaxation time, on r²SCAN's bands with spin–orbit coupling", "program": "The DFT code and BoltzTraP2 26.3.1"}, "notes": ["BoltzTraP2 interpolated the bands from 360 k-points that symmetry leaves distinct, and misses further points near the edges by about 1 meV.", "Each mass is that of one parabolic band with as many holes and the same conductivity or Seebeck coefficient.", "The values without an axis are for grains of all orientations side by side. In so low a symmetry the axes are the conductivity's principal ones, which are found anew at each doping and temperature.", "While one sign of carrier conducts, the coefficient depends on how the relaxation time changes with energy, and not on its length. The second set of values has scattering in proportion to the density of states, which in doped crystals missed measurements by more, nearly always falling short, and sometimes had the wrong sign.", "Doping only moves the Fermi level in the static crystal's bands, which is crude at 10²¹ per cm³. Phonon drag and polarons are left out, and whether the crystal can be so doped or so heated isn't calculated.", "The remaining notes are on the crystal's structure and ground state.", "r²SCAN puts Cu's and Ag's filled d levels too high, so such a compound's gap is typically 0.6 to 1.1 eV too narrow, and can close."], "caution": "Some of these results are doubtful; see the notes after them.", "values": {"net_doping_per_cm3": [1e+18, 1e+19, 1e+20, 1e+21], "seebeck_coefficient_microvolt_per_K": {"300 K": [652, 456, 275, 129], "600 K": [762, 564, 367, 177], "900 K": [798, 600, 401, 204]}, "seebeck_coefficient_with_scattering_by_density_of_states_microvolt_per_K": {"300 K": [497, 301, 125, 40], "600 K": [655, 457, 264, 109], "900 K": [732, 534, 338, 159]}, "seebeck_coefficient_by_axis_microvolt_per_K": {"best conducting": {"300 K": [618, 422, 242, 106], "600 K": [740, 542, 346, 163], "900 K": [786, 588, 390, 197]}, "second": {"300 K": [691, 494, 308, 148], "600 K": [782, 584, 386, 191], "900 K": [810, 611, 413, 214]}, "third": {"300 K": [704, 507, 319, 142], "600 K": [778, 579, 381, 180], "900 K": [800, 602, 403, 202]}}, "conductivity_over_relaxation_time_1e18_per_ohm_m_s": {"300 K": [0.02, 0.2, 1.8, 14], "600 K": [0.012, 0.12, 1.2, 11], "900 K": [0.0092, 0.092, 0.91, 8.3]}, "conductivity_over_relaxation_time_by_axis_1e18_per_ohm_m_s": {"best conducting": {"300 K": [0.033, 0.33, 2.9, 18], "600 K": [0.016, 0.16, 1.6, 13], "900 K": [0.011, 0.11, 1.1, 9.9]}, "second": {"300 K": [0.015, 0.15, 1.5, 14], "600 K": [0.012, 0.12, 1.2, 11], "900 K": [0.0095, 0.095, 0.94, 8.8]}, "third": {"300 K": [0.011, 0.11, 1.1, 10], "600 K": [0.0089, 0.089, 0.88, 7.9], "900 K": [0.0069, 0.069, 0.68, 6.2]}}, "fermi_level_below_the_valence_band_top_eV": {"300 K": [-0.12, -0.06, 0.01, 0.09], "600 K": [-0.32, -0.2, -0.08, 0.05], "900 K": [-0.55, -0.37, -0.19, 0.0]}, "conductivity_mass_in_electron_masses": {"300 K": [1.4, 1.4, 1.5, 2.0], "600 K": [2.3, 2.3, 2.3, 2.7], "900 K": [3.1, 3.1, 3.1, 3.4]}, "seebeck_mass_in_electron_masses": {"300 K": [3.4, 3.5, 3.9, 4.9], "600 K": [4.0, 4.0, 4.0, 3.9], "900 K": [3.5, 3.5, 3.5, 3.3]}, "highest_power_factor_over_relaxation_time_1e10_W_per_m_K2_s": {"300 K": 24, "600 K": 33, "900 K": 35}, "doping_at_that_power_factor_per_cm3": {"300 K": 8e+20, "600 K": 9e+20, "900 K": 1e+21}, "seebeck_coefficient_at_that_power_factor_microvolt_per_K": {"300 K": 142, "600 K": 186, "900 K": 204}, "gap_of_these_bands_eV": 2.1}, "structure": {"cell": {"a": 8.291, "b": 8.303, "c": 6.677, "beta": 127.36}, "sites": [["Ag", "4a", 0, 0.1414, 0], ["Al", "4a", 0.016, 0.3799, 0.5011], ["Se", "4a", 0.1545, 0.1399, 0.747], ["S", "4a", 0.1173, 0.4013, 0.2543]], "relaxed_in": "r²SCAN", "starting_structure": "a calculated one, made by putting other elements into a structure from the Materials Project or the Crystallography Open Database and relaxing it with the learned potential PET-OMat"}, "ground_state": {"method": "r²SCAN", "program": "dft", "energy_above_hull_meV_per_atom": 4, "magnetic_order": "none"}, "notes_on_the_results": {"notes": ["The bands have a gap of 2.10 eV, against a gap of 2.12 eV without spin–orbit coupling.", "Within 0.3 eV of their top, the valence bands have maxima at Γ (one valley), at a point near k = (0.57, 0.57, −0.28) (4 valleys, with one spin, 0.05 eV lower), at a point near k = (0.58, 0.58, −0.28) (4 valleys, with one spin, 0.08 eV lower) and at the zone-boundary point k = (0, 1, 0) (one valley, 0.23 eV lower). Here k is in the reciprocal axes of the conventional cell. Valleys with a barrier of under 15 meV between them count as one. Where the coupling parts the spins, a valley that is named for a point may lie beside it.", "The highest power factor is sought among the dopings of 10¹⁷ to 10²¹ per cm³ that give the coefficient the carriers' own sign, and leave the Fermi level within 0.5 eV of the gap. At 900 K it is still rising at one of those limits."], "on_the_method": {"known_error": "In our only tests with gaps over 1 eV in r²SCAN, on three oxides and TiCoSb, whose gaps reach 2.2 eV, it fell short of all 14 measured coefficients, typically by a third."}}, "run_times": {"this_property": ["r²SCAN+SOC single point with band energies, 3 runs (8 atoms, 60 k-points): from 20 s (bands at 72 k-points) to 52 s (bands at 225 k-points) on 16 vCPUs (AMD EPYC), summing to 97 s.", "BoltzTraP2, band interpolation and Boltzmann transport (8 atoms, 14 bands, 360 irreducible k-points): 9 s on 4 vCPUs (AMD EPYC).", "BoltzTraP2, band interpolation and search for valleys (8 atoms, 14 bands, 360 irreducible k-points): 5 s on 4 vCPUs (AMD EPYC).", "Together these used 27 vCPU-minutes."]}}